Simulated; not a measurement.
{"formula": "La2Mg4FePt", "space_group": "Amm2", "property": "magnetocrystalline anisotropy and orbital moments", "method": {"name": "r²SCAN with spin–orbit coupling, in the projected form, by second variation, summed by tetrahedra", "program": "dft", "known_error": "On 20 ferromagnetic metals in our tests, given their measured structures and orders, it had the measured easy direction for 16 and the anisotropy constant within a factor of two for 10, but another order can reverse its sign. r²SCAN has no unique form for spins that can tilt. On 60 random magnets with small cells, in the DFT code but with smearing, older PAW data and coarser k-meshes, the spin–orbit part in its multicollinear form, which we trust less, differed from the projected form's by a median of 21%, and had the other sign for 6. In the projected form, second variation came within 10% of self-consistent runs for 56 of the 58 of those that had both."}, "notes": ["These values belong to the calculated collinear order, which may well not be the real one, and another order would have others.", "With so heavy an element, second variation can be a third off a self-consistent result.", "The anisotropy is for 0 K, and includes the dipolar energy. We haven't tested the orbital moments against measurements.", "An element's sites are numbered as they come in the structure.", "The remaining notes are on the crystal's structure and ground state.", "r²SCAN puts the magnetic metals Cr, Fe and Co too low in energy beside many of their compounds, so one that has been made can seem unstable, most of all where that element is among its competing phases.", "r²SCAN can give a metal moments that are too large, or that the real one lacks, and can choose the wrong order."], "values": {"anisotropy_constant_MJ_per_m3": 0.57, "anisotropy_energy_meV_per_magnetic_atom": 0.67, "easy_axis": "c", "hard_axis": "b", "direction_is_clear_of_the_k_point_error": true, "spin_magnetisation_T": 0.13, "orbital_moments_μB": {"spins along c": {"La1": -0.011, "La2": -0.004, "Fe": 0.056, "Pt": 0.009}, "spins along a": {"La1": -0.011, "La2": 0.001, "Fe": 0.057, "Pt": -0.002}}}, "structure": {"cell": {"a": 8.415, "b": 4.346, "c": 10.342}, "sites": [["La", "2a", 0, 0, 0], ["La", "2b", 0.5, 0, 0.1139], ["Mg", "4c", 0.1963, 0, 0.7116], ["Mg", "4c", 0.3068, 0, 0.3982], ["Fe", "2a", 0, 0, 0.2765], ["Pt", "2b", 0.5, 0, 0.8281]], "relaxed_in": "r²SCAN", "starting_structure": "a calculated one from the Open Quantum Materials Database"}, "ground_state": {"method": "r²SCAN", "program": "dft", "energy_above_hull_meV_per_atom": 115, "magnetic_order": "ferromagnetic"}, "notes_on_the_results": {"notes": ["Spin–orbit coupling is added to the collinear state by second variation. In r²SCAN the spin moments within atomic spheres are La1 −0.15, Fe 2.72 μB.", "The easiest direction is c. Spins along a cost 0.67 meV per magnetic atom more, and along b, the hardest, 1.29. The barrier between the first two is K = 0.57 MJ/m³, to within about 0.10 from the k-points and how they are summed.", "In meV per magnetic atom, the energy along a less that along c is made of +0.46 from spin–orbit coupling in second variation with smearing, +0.21 from removing the smearing and +0.00 from the dipolar fields between the atoms (without a sample's shape). Half the change in each element's spin–orbit energy is La +0.18, Mg +0.00, Fe +0.10, Pt +0.05. That splits what two elements cause together equally between them, and would add up to the first part if second order were exact.", "Orbital moments are means over a site's atoms, projected on orthogonalised (Löwdin) atomic orbitals, in second variation, and positive where parallel to the atom's spin.", "The anisotropy field 2|K|/M would be 11.3 T and the hardness 6.68, but no field, magnetic hardness or energy product is given as a value where μ₀M is under 0.2 T.", "The dipolar part is summed over the spin density of the run without spin–orbit coupling. It leaves out each atom's field on itself, taking an atom to be all the points that lie nearest to it. With touching spheres as the atoms, it would be −0.01 meV per magnetic atom, in place of +0.00.", "In its projected form, r²SCAN sees the spin density only along the direction that is being tested, so a tilt of the spins away from that direction has no exchange field.", "The finest k-mesh has 8,100 points. The directions' energies are summed on it by tetrahedra, which have no smearing but converge more slowly with the k-mesh. The density, the spin and orbital moments and the elements' shares have a Gaussian smearing of 0.1 eV. The PAW data and the cutoff, of 627 eV, are the defaults of the DFT code."]}, "run_times": {"this_property": ["r²SCAN single point (8 atoms, 300 k-points, spin-polarised): 79 s on 4 vCPUs (Intel Xeon).", "NumPy and SciPy, dipolar sum over the spin density: 6 s on 4 vCPUs (Intel Xeon).", "r²SCAN single point with force-theorem magnetic anisotropy, continued from the converged state, 2 runs (8 atoms, 300 k-points, spin-polarised): 9.6 min (2,400-point k-mesh for the non-self-consistent bands) and 24 min (8,100-point k-mesh for the non-self-consistent bands) on 4 vCPUs (Intel Xeon).", "Together these used 2.4 vCPU-hours."]}}